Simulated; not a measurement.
{"formula": "Y2CSb", "space_group": "R-3m", "property": "optical response and colour of a metal", "method": {"name": "r²SCAN", "program": "dft", "known_error": "In our tests on 21 metals, its reflectance near 633 nm missed the measured one by 4 percentage points in the median, but by 19 to 28 in copper, TiN and AuAl₂, and in an earlier test by 38 in VN."}, "notes": ["The spectrum is that of independent particles, without local fields or spin–orbit coupling. The free electrons' damping isn't calculated, but taken as 0.1 eV. The transitions between bands are smeared by 0.1 eV, and their lifetimes, which would smooth peaks and dips, are left out.", "The lowest plasmon is taken as the first energy at which ε₁ rises through zero with an ε₂ under 2, or under 5 if that zero is sharp. The strongest peak of energy loss can lie far higher. Over 8 eV ε₁ often grazes zero, so the plasmon can be many eV wide, and another zero could have counted. Its energy hasn't been tested against measurement."], "structure": {"cell": {"a": 3.694, "c": 22.452}, "sites": [["Y", "6c", 0, 0, 0.274], ["C", "3a", 0, 0, 0], ["Sb", "3b", 0, 0, 0.5]], "relaxed_in": "r²SCAN", "starting_structure": "a calculated one from the Alexandria database"}, "values": {"unscreened_plasma_energy_of_free_electrons_eV": 4.48, "least_unscreened_plasma_energy_over_polarisations_eV": 0.93, "polarisation_of_plasmon_and_onset": "across c", "lowest_plasmon_eV": 15.63, "interband_onset_eV": null, "reflectance_percent": {"450 nm": 47, "550 nm": 50, "633 nm": 49, "650 nm": 50}, "permittivity_at_633_nm": {"ε1": 0.9, "ε2": 11}, "interband_ε2": {"0.5 eV": 13, "0.75 eV": 17, "1 eV": 9.6, "1.25 eV": 16, "1.5 eV": 17, "2 eV": 11, "3 eV": 6.8, "5 eV": 9.9}, "colour_CIELAB": {"L*": 76, "a*": -3, "b*": 4, "C*": 5}, "sunlight_absorbed_by_an_opaque_piece_percent": 47, "daylight_through_a_10_nm_film_percent": 34, "width_of_hyperbolic_range_eV": 0.7, "absorption_of_a_small_sphere_in_water_um2_per_um3": {"400 to 700 nm": 26, "700 to 1350 nm": 6.1}, "mean_interband_ε2_from_800_to_2500_nm": 15}, "ground_state": {"method": "r²SCAN", "program": "dft", "energy_above_hull_meV_per_atom": 136, "magnetic_order": "none"}, "notes_on_the_results": {"notes": ["A reflectance is a flat surface's at normal incidence, and the colour is that of its mirror reflection in daylight. They and ε are means over polarisations. The film is free-standing, and the sunlight is AM1.5G. The sphere is far smaller than the wavelength, and a value for a range is a mean over photon energy.", "The crystal is so anisotropic that the film is calculated from the whole tensor of ε, and not from its mean. The film's value is the daylight that passes through flat grains which are much wider than the wavelength, averaged over all their orientations, for unpolarised light that falls face on. A single crystal 10 nm thick would pass 32 to 37%, depending on its orientation. A film whose grains are far smaller than its thickness would pass 34%, by Bruggeman's effective medium. We haven't tested either model of the grains against a measured film, and grains of a size between them can give a value outside both.", "The free electrons' plasma energy is 4.48 eV (5.4 across c and 0.9 along c). The plasmon is given for light polarised across c, where the crystal conducts best. That polarisation's ε₁ first rises through zero at 3.24 eV, but with an ε₂ of 3.5 that is too damped to count as a plasmon. With such a loss a zero counts only if its width is under a fifth of its energy, and this one's width is 0.71 eV. The lowest zero that is sharp, or has little loss, is the plasmon at 15.63 eV.", "Up to 8 eV, the mean ε₂ of the transitions between bands has local peaks of 19 at 0.7 eV, 19 at 1.4 eV and 10 at 4.9 eV. For light polarised across c, the ε₂ of the transitions between bands is already over 1 at 0.3 eV, the lowest energy that is looked at, so no onset is given. A clear window, in which it stays under 1 just above the plasmon, is looked for only where the plasmon lies under 5 eV.", "At 633 nm, by axis, ε is −4.9 + 12i across c and 12 + 8.8i along c. Depending on the polarisation, it reflects 55% across c and 37% along c, a contrast of 18 points.", "Between 0.5 and 5 eV, a small sphere of it in water absorbs with its most prominent peak at 2.91 eV, where its cross-section for each volume is 46 μm² per μm³ and ε is −2.3 + 4.7i for the polarisation that absorbs most. The sphere's plasmon needs ε₁ near −3.5 and a small ε₂.", "From 0.3 eV, the lowest energy that is looked at, to 1.00 eV the crystal is hyperbolic: ε₁ is negative for one polarisation and positive for another, and in both larger in size than ε₂. The loss matters least at 0.36 eV, where ε is −180 + 66i across c and 17 + 7.7i along c. Its upper end is set by the negative ε₁, and just beyond it ε is −13 + 14i across c."]}, "run_times": {"this_property": ["r²SCAN single point with independent-particle optics (4 atoms, 722 k-points, 361-point k-mesh for the optics, 57 bands, k·p interpolation between the k-points): 53 s on 4 vCPUs (Intel Xeon)."]}}